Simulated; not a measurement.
{"material": "amorphous SiO₂/largely crystalline HfO₂ with an oxide layer of 75% Gd and 25% Li", "family": "dipole layers between amorphous silica and largely crystalline hafnia", "design": {"dopant": "Gd", "codopant": "Li", "share": 25}, "added_cations_1e14_per_cm2": {"Gd": 5.44, "Li": 1.81}, "method": "Learned potentials made this structure. NEP89 quenched the two films, and PET-MAD relaxed them, and then, with every mass set to 25 u, melted the middle of the stack at 5000 K, held it at 3200 K for 4.5 ps, cooled it to 1400 K in 9 ps and then to 100 K, and relaxed it. r²SCAN in VASP at 420 eV (PAW, Γ point, dipole correction) then relaxed it for up to 12 steps, towards 0.12 eV/Å. Atoms tagged 0 stayed where the potentials put them, and those tagged 2 moved as one body. A threshold shift is the vacuum step of a blank, which is the same stack with a layer of HfO₂, less this stack's. The learned potential is poor for open 4f shells, so it melted Y in place of Gd, and only the DFT relaxation tells the two apart. There Gd is trivalent, with its 4f electrons held in the core, so their levels are left out of the gap. Our DFT code has no PAW file of Eu, Gd or Yb with 4f in the core, so VASP calculated these cells. The undoped ones are our DFT code's.", "check_against_measurements": "This method missed its check: for six elements, differences between mean shifts were 0.32 V off, where 0.25 was allowed and predicting no change gives 0.44. That supports a large change's direction, and not its size. The other quantities are unchecked. Measured with Gd alone, in other stacks: about −0.35 V from a cap of unknown dose, though +0.11 V without the gate's silicon overlayer (Caraveo-Frescas et al., Applied Physics Letters, 2012). No measured shift was compared for Li.", "limits": "There is no silicon channel, gate metal or fixed charge, and the layer was put at the interface by hand. The potentials have no explicit long-range electrostatics. PET-MAD's energies favour large dipoles more than r²SCAN's do, so it probably exaggerates differences between layers. The slab's free faces can set its gap. The melt's height is fixed by an assumed volume for each oxide, which the added thickness mostly repeats.", "note": "This is one small glass. Its step scatters from glass to glass by 0.6 to 1.2 V, depending on the layer, so only the mean of many is a prediction. A state's shares are of its weight inside VASP's PAW spheres, and another division would give other shares.", "zero_of_the_shifts": "The blank only adds HfO₂ to HfO₂, which should shift nothing, yet its vacuum step lies 0.26 ± 0.05 V from that of the stack with no layer, for an unknown cause. So the zero of these shifts is unsure by about that much, and those from the blank were mostly more negative than the measured ones.", "threshold_shift_of_all_cells_V": {"mean": -0.629, "standard_error": 0.085, "cells": 126, "mean_from_the_stack_with_no_layer": -0.366}, "r2SCAN": {"vacuum_step_hafnia_less_silica_eV": -0.573, "slab_gap_eV": 3.846, "highest_filled_state_shares": {"O": 0.94, "Si": 0.0, "Hf": 0.06, "Li": 0.0, "Gd": 0.0}, "lowest_empty_state_shares": {"O": 0.22, "Si": 0.0, "Hf": 0.77, "Li": 0.0, "Gd": 0.01}, "threshold_shift_V": 0.025, "largest_force_left_eV_per_angstrom": 0.191, "dopants": {"Gd": {"effective_coordination_number": 5.48, "oxygen_bond_angstrom": 2.304, "share_of_its_oxygens_on_Si": 0.48, "share_of_its_oxygens_on_Hf": 0.59}, "Li": {"effective_coordination_number": 3.1, "oxygen_bond_angstrom": 2.009, "share_of_its_oxygens_on_Si": 0.57, "share_of_its_oxygens_on_Hf": 0.43}}, "Si_O_Si_bridges": 41, "oxygens_on_one_Si": 14, "O_O_bonds": 0}, "structure_from_the_learned_potentials": {"cell_angstrom": [10.5, 10.5, 29.0], "elements": "O O Si Si O O O O O Si O O O Si Si Si O O Si O Si O O Si O Si O Si O O O O O O O Si Si O Si O Si Si Si O O O Si Si O Si O O O O Si O O Si O O O O O O Si O O O O O Si O Hf O O O O Hf Hf Hf O O O O O Hf O Hf O Hf O O O O Hf Hf O O Hf O O O Hf Hf Hf O O O O Hf O O Hf O O Hf Hf O O O O O O O O Hf O Hf O O O O Hf O O O Hf Hf O Hf O O Hf O O O O O Li O Gd Li Gd Gd Gd O Gd O O O O Gd", "tags": "010111000101001111101011001110110110000000100001010000011011101101010011221212221111212121112222121211121222112221121122122111121112122122211212111111111111111111", "positions_angstrom": [[4.548, 9.423, 6.375], [9.867, 3.552, 9.42], [1.286, 8.733, 8.984], [0.725, 2.691, 9.784], [2.977, 3.975, 12.797], [3.44, 0.654, 10.715], [8.358, 1.677, 8.545], [8.595, 7.397, 7.839], [8.01, 4.345, 7.65], [4.869, 6.221, 10.316], [7.079, 8.586, 5.886], [0.464, 1.848, 11.123], [4.397, 6.359, 8.762], [4.321, 5.8, 7.266], [5.424, 8.375, 12.32], [3.434, 0.062, 12.289], [8.993, 8.725, 10.079], [7.711, 8.232, 14.652], [7.88, 9.51, 15.737], [0.946, 1.65, 8.527], [9.356, 7.31, 9.271], [2.76, 8.645, 8.297], [5.923, 1.264, 9.821], [9.844, 3.658, 14.194], [8.089, 6.135, 5.659], [7.242, 4.876, 6.306], [7.697, 6.237, 13.135], [4.317, 1.751, 9.882], [5.041, 10.003, 12.341], [6.336, 0.711, 5.403], [5.011, 7.747, 10.906], [5.016, 7.595, 13.646], [6.229, 2.314, 7.443], [7.077, 8.719, 12.25], [9.636, 8.074, 12.524], [0.662, 1.818, 6.917], [0.393, 9.435, 6.31], [3.767, 2.085, 8.377], [6.037, 2.273, 5.845], [2.039, 2.406, 6.341], [8.977, 3.139, 8.114], [6.831, 1.205, 8.443], [9.772, 1.664, 12.163], [0.237, 0.528, 6.01], [6.647, 10.227, 7.822], [4.456, 2.57, 5.704], [3.451, 2.866, 6.96], [9.983, 9.178, 11.273], [1.895, 8.942, 5.868], [3.126, 4.11, 11.204], [9.952, 2.892, 6.832], [6.951, 3.549, 5.334], [3.434, 4.455, 7.242], [9.718, 8.455, 5.716], [8.378, 7.651, 6.251], [4.346, 3.107, 10.753], [1.905, 3.704, 10.185], [3.227, 8.516, 6.723], [9.888, 4.648, 12.942], [10.186, 2.095, 13.675], [3.284, 1.253, 13.354], [3.613, 6.975, 6.395], [3.489, 5.65, 10.978], [6.139, 5.329, 10.66], [6.135, 9.835, 6.325], [8.926, 6.094, 10.172], [0.512, 7.299, 9.161], [7.528, 0.367, 14.848], [0.296, 9.447, 7.923], [5.799, 5.492, 6.7], [8.108, 7.782, 13.123], [0.947, 9.362, 10.522], [1.473, 0.187, 22.137], [5.308, 8.941, 21.658], [6.614, 7.163, 19.867], [0.105, 0.191, 23.61], [3.348, 6.422, 16.232], [9.31, 1.937, 23.237], [1.472, 7.187, 22.136], [9.31, 8.935, 23.24], [3.156, 9.281, 16.312], [8.808, 3.693, 19.51], [1.08, 6.153, 17.535], [1.5, 0.129, 20.038], [5.353, 7.19, 23.616], [6.599, 9.043, 18.991], [8.165, 0.187, 23.665], [10.359, 7.582, 16.407], [2.585, 1.937, 21.853], [0.546, 5.393, 19.462], [4.51, 9.356, 18.568], [6.21, 3.682, 19.916], [0.106, 7.19, 23.61], [8.165, 3.688, 23.664], [4.057, 8.936, 23.241], [6.722, 7.187, 22.142], [5.921, 2.066, 13.597], [0.058, 5.443, 21.652], [4.065, 2.939, 14.084], [7.833, 1.937, 21.853], [2.913, 3.207, 15.636], [6.844, 0.34, 19.904], [7.404, 5.357, 19.329], [1.473, 3.687, 22.136], [3.771, 0.381, 17.366], [8.164, 7.186, 23.666], [5.353, 0.189, 23.614], [7.834, 5.438, 21.852], [8.333, 3.635, 14.939], [4.121, 3.475, 19.846], [7.836, 8.936, 21.854], [5.354, 3.689, 23.616], [4.057, 5.436, 23.242], [0.924, 7.374, 14.81], [3.619, 4.706, 18.406], [4.058, 1.936, 23.242], [6.7, 2.27, 15.56], [1.455, 7.114, 19.984], [0.058, 8.941, 21.653], [5.307, 5.442, 21.658], [1.861, 1.141, 17.278], [0.105, 3.688, 23.608], [2.912, 3.688, 23.664], [9.845, 0.943, 19.013], [6.852, 9.245, 16.967], [8.094, 1.869, 19.251], [5.068, 1.383, 16.277], [6.722, 0.186, 22.142], [3.597, 1.85, 18.989], [1.866, 3.672, 20.122], [0.879, 8.716, 17.902], [2.913, 0.187, 23.664], [2.421, 4.744, 16.784], [0.058, 1.942, 21.651], [2.586, 8.937, 21.85], [8.994, 6.205, 15.985], [9.309, 5.437, 23.238], [6.721, 3.688, 22.142], [5.306, 1.942, 21.658], [1.304, 1.876, 19.009], [2.629, 9.28, 12.761], [2.912, 7.187, 23.663], [10.421, 9.38, 19.475], [2.585, 5.437, 21.851], [7.065, 5.155, 17.445], [8.336, 2.334, 11.816], [8.608, 8.895, 19.064], [5.621, 4.012, 15.15], [0.142, 6.384, 13.358], [7.801, 2.254, 17.329], [9.26, 4.243, 17.06], [1.338, 2.1, 15.652], [6.896, 5.832, 15.302], [7.0, 0.626, 12.576], [3.0, 8.037, 14.574], [0.735, 3.711, 18.013], [2.878, 7.785, 18.054], [9.289, 6.029, 18.886], [0.343, 3.915, 15.438], [9.433, 0.037, 12.05], [9.413, 9.355, 16.154], [8.071, 4.743, 11.462]]}, "structure_after_r2SCAN": {"cell_angstrom": [10.5, 10.5, 29.0], "elements": "O O Si Si O O O O O Si O O O Si Si Si O O Si O Si O O Si O Si O Si O O O O O O O Si Si O Si O Si Si Si O O O Si Si O Si O O O O Si O O Si O O O O O O Si O O O O O Si O Hf O O O O Hf Hf Hf O O O O O Hf O Hf O Hf O O O O Hf Hf O O Hf O O O Hf Hf Hf O O O O Hf O O Hf O O Hf Hf O O O O O O O O Hf O Hf O O O O Hf O O O Hf Hf O Hf O O Hf O O O O O Li O Gd Li Gd Gd Gd O Gd O O O O Gd", "tags": "010111000101001111101011001110110110000000100001010000011011101101010011221212221111212121112222121211121222112221121122122111121112122122211212111111111111111111", "positions_angstrom": [[4.548, 9.423, 6.375], [9.879, 3.552, 9.407], [1.286, 8.733, 8.984], [0.76, 2.724, 9.753], [2.988, 3.965, 12.741], [3.482, 0.744, 10.701], [8.358, 1.677, 8.545], [8.595, 7.397, 7.839], [8.01, 4.345, 7.65], [4.815, 6.302, 10.324], [7.079, 8.586, 5.886], [0.605, 1.804, 11.049], [4.397, 6.359, 8.762], [4.321, 5.8, 7.266], [5.464, 8.435, 12.21], [3.479, 0.144, 12.25], [9.041, 8.747, 10.056], [7.664, 8.47, 14.429], [7.93, 9.687, 15.534], [0.946, 1.65, 8.527], [9.357, 7.31, 9.269], [2.76, 8.645, 8.297], [5.951, 1.318, 9.83], [10.033, 3.694, 13.962], [8.089, 6.135, 5.659], [7.242, 4.876, 6.306], [7.701, 6.309, 13.092], [4.344, 1.83, 9.872], [5.072, 10.048, 12.323], [6.336, 0.711, 5.403], [4.917, 7.859, 10.823], [5.105, 7.623, 13.544], [6.229, 2.314, 7.443], [7.107, 8.712, 12.025], [9.681, 8.07, 12.473], [0.662, 1.818, 6.917], [0.393, 9.435, 6.31], [3.767, 2.085, 8.377], [6.037, 2.273, 5.845], [2.039, 2.406, 6.341], [8.977, 3.139, 8.114], [6.831, 1.205, 8.443], [9.935, 1.634, 12.107], [0.237, 0.528, 6.01], [6.647, 10.227, 7.822], [4.456, 2.57, 5.704], [3.451, 2.866, 6.96], [10.052, 9.169, 11.251], [1.895, 8.942, 5.868], [3.118, 4.181, 11.162], [9.952, 2.892, 6.832], [6.951, 3.549, 5.334], [3.434, 4.455, 7.242], [9.718, 8.455, 5.716], [8.378, 7.651, 6.251], [4.371, 3.227, 10.666], [1.917, 3.77, 10.123], [3.227, 8.516, 6.723], [9.988, 4.681, 12.716], [10.47, 2.132, 13.555], [3.378, 1.31, 13.342], [3.613, 6.975, 6.395], [3.434, 5.741, 10.988], [6.087, 5.446, 10.716], [6.135, 9.835, 6.325], [8.885, 6.093, 10.138], [0.512, 7.299, 9.161], [7.632, 0.569, 14.676], [0.296, 9.447, 7.923], [5.799, 5.492, 6.7], [8.126, 7.841, 12.992], [0.999, 9.368, 10.495], [1.63, 0.542, 21.784], [5.465, 9.297, 21.304], [6.788, 7.517, 19.588], [0.262, 0.546, 23.256], [3.698, 6.62, 16.032], [9.468, 2.292, 22.884], [1.63, 7.543, 21.782], [9.468, 9.291, 22.886], [3.198, 9.531, 16.124], [9.065, 4.171, 19.178], [1.349, 6.425, 17.315], [1.612, 0.494, 19.713], [5.51, 7.546, 23.262], [6.676, 9.402, 18.768], [8.322, 0.542, 23.312], [10.328, 7.712, 16.383], [2.742, 2.292, 21.5], [0.614, 5.659, 19.125], [4.634, 9.741, 18.324], [6.5, 3.963, 19.617], [0.263, 7.545, 23.257], [8.322, 4.043, 23.311], [4.215, 9.291, 22.887], [6.879, 7.543, 21.788], [6.043, 2.255, 13.33], [0.215, 5.798, 21.299], [4.208, 3.002, 13.986], [7.99, 2.293, 21.5], [3.057, 3.433, 15.496], [6.996, 0.732, 19.607], [7.612, 5.755, 19.028], [1.63, 4.043, 21.783], [3.856, 0.671, 17.063], [8.322, 7.542, 23.313], [5.511, 0.544, 23.261], [7.991, 5.794, 21.499], [8.551, 3.517, 14.689], [4.305, 3.68, 19.569], [7.993, 9.292, 21.5], [5.511, 4.044, 23.263], [4.214, 5.792, 22.889], [0.984, 7.502, 14.836], [3.884, 4.883, 18.123], [4.215, 2.291, 22.889], [6.856, 2.47, 15.303], [1.637, 7.312, 19.698], [0.216, 9.297, 21.3], [5.464, 5.797, 21.305], [1.951, 1.408, 17.009], [0.262, 4.044, 23.255], [3.07, 4.043, 23.311], [9.922, 1.398, 18.729], [6.866, 9.444, 16.737], [8.162, 2.343, 19.07], [5.091, 1.622, 15.846], [6.88, 0.542, 21.789], [3.768, 2.114, 18.668], [2.062, 3.987, 19.786], [0.905, 8.975, 17.738], [3.07, 0.542, 23.311], [2.647, 5.012, 16.567], [0.215, 2.297, 21.298], [2.744, 9.293, 21.496], [9.006, 6.41, 15.62], [9.466, 5.792, 22.885], [6.879, 4.043, 21.788], [5.464, 2.298, 21.305], [1.416, 2.227, 18.689], [2.607, 9.387, 12.629], [3.069, 7.542, 23.31], [10.45, 9.851, 19.17], [2.742, 5.793, 21.498], [7.082, 5.559, 17.229], [8.518, 2.33, 11.745], [8.669, 9.306, 18.761], [5.777, 4.196, 14.906], [0.008, 6.383, 13.603], [7.747, 2.613, 17.162], [9.303, 4.471, 16.696], [1.476, 2.313, 15.346], [6.551, 6.252, 15.166], [7.075, 0.696, 12.398], [3.0, 8.191, 14.442], [0.85, 4.023, 17.717], [2.973, 8.096, 17.912], [9.46, 6.49, 18.342], [0.496, 4.155, 15.163], [9.54, 0.028, 12.034], [9.452, 9.464, 15.948], [8.031, 4.742, 11.478]]}, "run_times": ["melt and quench of 2 cells with the learned potential PET-MAD, 64 runs (162 atoms): 2,185 to 7,418 s each on 4 vCPUs (AMD EPYC, Intel Xeon).", "r²SCAN relaxation in VASP, 126 runs (162 atoms): 1,263 to 5,955 s each on 16 vCPUs (AMD EPYC, Intel Xeon).", "HSE06 single point in VASP, 4 runs (162 atoms): 1,555 to 2,656 s each on 16 vCPUs (AMD EPYC)."]}